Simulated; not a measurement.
{"step": "Rh(Cp)* → Rh* + (Cp)*", "abbreviations": {"Cp": "cyclopentadienyl, C5H5"}, "face": "RhAl(110)", "about": "Part of a network of reactions for the thermal atomic layer deposition of RhAl on itself. The slab was cut from the crystal at rev-vdW-DF2's lattice (a = 2.990 Å), and is 6.4 Å thick, with its lowest 50% of atoms held and Al and Rh outermost. In rev-vdW-DF2 it had the lowest surface energy of 8 endings of 5 low-index faces that aren't polar, each in its smallest cell, at chemical potentials midway between those of the film's equilibria with its two neighbouring solids. In rev-vdW-DF2's tests of this slab with Cl, CO and an adatom, a finer k-mesh than the energies' moved an energy of adsorption by up to 0.04 eV (2.3%), a wider cell (where the site was the same) by 0.009 eV (0.5%), and more held layers by 0.06 eV (3.7%), where the percentages are of those energies' mean size.", "method": "Plane-wave PAW DFT in our DFT code. rev-vdW-DF2 made the structures and vibrations, from starts that learned potentials proposed, and r²SCAN+rVV10, optB88-vdW and RPBE are single points on those structures. optB88-vdW is close kin to rev-vdW-DF2, so their agreement shows little, and RPBE has no dispersion, so it binds large fragments too weakly. A star marks what is adsorbed. Each fragment is alone in its cell on a clean face, where a film that grows is crowded and rough. Energies are electronic, with no zero-point energy unless they say so. The slab is Al32Rh32, with its lowest 32 atoms held, in a cell of 1.01 nm² by 25 Å, with a dipole correction. Its k-mesh is 2×2 shifted for structures and 3×3 for energies, which are extrapolated from a Gaussian smearing of 0.2 eV. Each energy had a search for lower electronic states. rev-vdW-DF2's also tested for a magnet, and the other methods have spin only where it found one. Wavenumbers are with the slab held still, so by the reduced mass the stretch of a bond to one of its atoms is too low, by up to about half where that atom is much the lighter. Reactants and products are each at their lowest found, and apart, from runs that aren't among those timed here. Atoms count as bonded within 1.22 times the sum of their covalent radii plus 0.1 Å, and hollows of different stacking aren't told apart.", "search": "The learned potential PET-MAD began 32 scans, and refined the lowest. Another learned potential climbed from 32 copies of the lowest tops. DFT tried 2 of the lowest paths, and a lower one may exist. Moves between sites and conformers are taken to be faster than the step. One calculator jumped between all these structures, which is the likely cause of any warning on its trajectory's energy.", "known_errors": ["Against 15 barriers of small molecules on Ru, Rh, Ir and NiAl, derived from measurements (three are those of functionals that match molecular beams, one of them RPBE), the mean absolute error was 0.41 eV (46% of the mean size) in rev-vdW-DF2, 0.50 (55%) in r²SCAN+rVV10, 0.35 (39%) in optB88-vdW and 0.16 (18%) in RPBE. On average rev-vdW-DF2 put the 7 from the gas 0.56 eV (77%) too low, the 5 splittings on the surface 0.29 eV (31%) too low and the 3 recombinations 0.28 eV (22%) too high. In rev-vdW-DF2, 29 differences between them of over 0.2 eV (0.87 on average) were 58% off, and 86% had the right sign. So rev-vdW-DF2 missed our pass mark (0.2 eV and 25%, with differences under 50% off and 85% right in sign). RPBE met it. Trends between faces are barely tested. No measured case had a halogen, a precursor or a large ligand, or was on Mo or a silicide.", "In all 26 whole reactions that were checked against tabulated enthalpies (of metal halides, carbonyls and RuO₄), all four methods put the way from the gaseous precursor to the film too far uphill, by a mean 1.6 to 1.9 eV a molecule (47% to 57% of the mean size). Their spread doesn't show this error, and how it's shared among the steps is unknown.", "A random 162 steps were searched again on PET-MAD alone, about three times as hard and from another seed. In rev-vdW-DF2 its top was over 0.1 eV lower (about 14% of a typical barrier) in 24, and that much higher in 11. Only 10 of the lower ones were converged saddles that lead to the products, and those were at most 0.5 eV lower.", "As a test of the program alone, VASP made r²SCAN+rVV10 single points on the same structures for 1099 steps of smaller fragments without spin. Its barriers differed from our DFT code's by a mean 0.004 eV (0.6% of their mean size), and by at most 0.03."], "outcome": "The top is a saddle that was converged on DFT's forces, with a negative curvature along its mode. DFT relaxations from its two sides gave the structures before and after it. Those could stop at 0.05 eV/Å, so either may be a shelf and no true minimum. It's the highest point of a path of several stages, not all of which DFT followed.", "top_above_the_reactants_eV": {"rev-vdW-DF2": 1.86, "r²SCAN+rVV10": 1.97, "optB88-vdW": 1.84, "RPBE": 2.24, "range": "0.40 eV, 20% of their mean size (0.13 eV without RPBE)"}, "reaction_energy_eV": {"rev-vdW-DF2": 0.84, "r²SCAN+rVV10": 0.91, "optB88-vdW": 0.86, "RPBE": 1.15, "range": "0.31 eV, 33% of their mean size (0.07 eV without RPBE)", "signs": "agree"}, "rates": {"about": "By transition-state theory, at kT/h over the highest in free energy of the top and the two sides, with no tunnelling, diffusion or count of equivalent paths. Where two fragments meet, a constant is per site, and is to be multiplied by both coverages. The adsorbate's atoms vibrate harmonically on a rigid slab, with imaginary modes and those under 50 cm⁻¹ raised to that, which understates the entropy of what is loosely bound.", "°C": [200, 300, 400], "forward": {"rev-vdW-DF2_zero_point_change_to_the_top_eV": -0.07, "rev-vdW-DF2_prefactor_over_the_top_at_300_°C_per_s": "2.9e+12", "log10_rate_constant_per_s": {"rev-vdW-DF2": [-6.7, -3.3, -0.9], "r²SCAN+rVV10": [-7.8, -4.2, -1.7], "optB88-vdW": [-6.4, -3.1, -0.7], "RPBE": [-10.6, -6.6, -3.7], "range": [4.2, 3.5, 3.0], "range_without_RPBE": [1.4, 1.1, 1.0]}}, "backward": {"rev-vdW-DF2_zero_point_change_to_the_top_eV": -0.04, "rev-vdW-DF2_prefactor_over_the_top_at_300_°C_per_s": "7.4e+12", "log10_rate_constant_per_s": {"rev-vdW-DF2": [2.3, 4.2, 5.5], "r²SCAN+rVV10": [1.9, 3.8, 5.2], "optB88-vdW": [2.8, 4.6, 5.8], "RPBE": [1.7, 3.7, 5.1], "range": [1.1, 0.9, 0.7], "range_without_RPBE": [0.9, 0.8, 0.6]}}}, "in_rev-vdW-DF2": {"apart": {"Rh(Cp)*": "Rh to 2 Al and 2 Rh", "Rh*": "Rh to 2 Al and 2 Rh", "(Cp)*": "C to 1 Rh (×3)"}, "along_the_path": {"before": {"eV_against_the_top_on_the_structures_mesh": -0.84, "parting_Rh1–C6_Å": 2.13, "bonded": "Rh to 2 Al and 2 Rh; C to 1 Al (×3); C to 1 Rh (×2)"}, "top": {"eV_against_the_top_on_the_structures_mesh": 0.0, "parting_Rh1–C6_Å": 3.18, "bonded": "Rh to 2 Al and 2 Rh; C to 1 Al (×3); C to 1 Rh"}, "after": {"eV_against_the_top_on_the_structures_mesh": -0.17, "parting_Rh1–C6_Å": 3.84, "bonded": "Rh to 1 Al and 2 Rh; C to 1 Al (×3); C to 1 Rh"}}, "at_the_top": {"bonds_to_the_slab_Å": {"Rh1–Al(s)": [2.28, 3.0], "Rh1–Rh(s)": [2.51, 2.9], "C2–Al(s)": [2.46], "C6–Al(s)": [2.37], "C8–Rh(s)": [2.51], "C10–Al(s)": [2.47]}, "own_bonds_Å": {"C2–C4": 1.43, "C4–C6": 1.43, "C6–C8": 1.44, "C2–C10": 1.42, "C8–C10": 1.43}, "bader_charge_e": -1.24, "bader_charges_e": {"Rh1": -0.7, "C2": -0.19, "C4": -0.09, "C6": -0.28, "C8": -0.1, "C10": -0.18}, "work_function_eV": {"clean": 5.05, "with_it": 4.29}, "d_band_centre_of_the_bonded_atoms_when_clean_eV": -1.61, "largest_move_of_a_slab_atom_Å": 0.22, "wavenumbers_cm-1": "57i 47 71 82 118 165 187 193 221 555 559 649 697 743 777 801 823 836 969 976 1021 1043 1072 1221 1312 1328 1378 1381 2957 3083 3096 3103 3111", "structure_Å": "Rh1 0.00 0.00 1.74; C2 3.24 3.97 2.27; H3 3.21 5.06 2.38; C4 2.10 3.11 2.31; H5 1.07 3.42 2.51; C6 2.57 1.77 2.34; H7 2.00 0.89 2.67; C8 4.01 1.79 2.24; H9 4.66 0.95 2.48; C10 4.41 3.16 2.24; H11 5.43 3.52 2.33; Al(s) 2.10 1.34 0.06; Al(s) 0.60 -1.17 -0.12; Rh(s) -2.03 -0.90 -0.11; Rh(s) -0.47 1.49 -0.23; Al(s) 3.97 3.90 -0.08; Rh(s) 4.80 1.42 -0.11"}}, "run_times": ["a search for a fragment's poses with the learned potential PET-MAD (75 atoms): 261 s on 16 vCPUs (AMD EPYC).", "a search for a step's saddles with the learned potential PET-MAD (75 atoms): 1,221 s on 16 vCPUs (AMD EPYC).", "rev-vdW-DF2 search for a saddle and its ends in our DFT code, with the learned potential PET-MAD choosing the steps (75 atoms): 1,094 s on 16 vCPUs (Intel Xeon).", "rev-vdW-DF2 relaxation of a slab in our DFT code (64 atoms): 21 s on 16 vCPUs (AMD EPYC).", "rev-vdW-DF2 single point on a slab in our DFT code, with a search for lower electronic states, 3 runs (64 to 75 atoms): 12 to 153 s each on 16 vCPUs (AMD EPYC).", "r²SCAN+rVV10 single point on a slab in our DFT code, with a search for lower electronic states, 2 runs (64 to 75 atoms): 72 to 85 s each on 16 vCPUs (AMD EPYC).", "optB88-vdW single point on a slab in our DFT code, with a search for lower electronic states, 2 runs (64 to 75 atoms): 21 to 39 s each on 16 vCPUs (AMD EPYC).", "RPBE single point on a slab in our DFT code, with a search for lower electronic states, 2 runs (64 to 75 atoms): 18 to 28 s each on 16 vCPUs (AMD EPYC).", "searches for saddles and their ends with a learned potential, and not DFT (75 atoms): 16 s on one shared H100.", "rev-vdW-DF2 force constants of an adsorbate by finite differences in our DFT code, 2 runs (75 atoms): 455 to 659 s each on 16 vCPUs (AMD EPYC)."]}